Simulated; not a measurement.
{"formula": "La2RhGe3", "space_group": "Fmmm", "property": "optical response and colour of a metal", "method": {"name": "r²SCAN", "program": "dft", "known_error": "In our tests on 21 metals, its reflectance near 633 nm missed the measured one by 4 percentage points in the median, but by 19 to 28 in copper, TiN and AuAl₂, and in an earlier test by 38 in VN."}, "notes": ["The spectrum is that of independent particles, without local fields or spin–orbit coupling. The free electrons' damping isn't calculated, but taken as 0.1 eV. The transitions between bands are smeared by 0.1 eV, and their lifetimes, which would smooth peaks and dips, are left out.", "A reflectance is a flat surface's at normal incidence, and the colour is that of its mirror reflection in daylight. They and ε are means over polarisations. The film is free-standing and has that mean ε, and the sunlight is AM1.5G. The sphere is far smaller than the wavelength, and a value for a range is a mean over photon energy.", "r²SCAN misplaces the f levels of La, so the transitions from or to them are unreliable.", "The lowest plasmon is taken as the first energy at which ε₁ rises through zero with an ε₂ under 2, or under 5 if that zero is sharp. The strongest peak of energy loss can lie far higher. Over 8 eV ε₁ often grazes zero, so the plasmon can be many eV wide, and another zero could have counted. Its energy hasn't been tested against measurement."], "values": {"unscreened_plasma_energy_of_free_electrons_eV": 1.65, "polarisation_of_plasmon_and_onset": "none, as they are those of the mean ε", "lowest_plasmon_eV": 13.43, "interband_onset_eV": null, "reflectance_percent": {"450 nm": 45, "550 nm": 48, "633 nm": 49, "650 nm": 49}, "permittivity_at_633_nm": {"ε1": 6.4, "ε2": 19}, "interband_ε2": {"0.5 eV": 53, "0.75 eV": 30, "1 eV": 21, "1.25 eV": 21, "1.5 eV": 23, "2 eV": 19, "3 eV": 14, "5 eV": 9.7}, "colour_CIELAB": {"L*": 75, "a*": 0, "b*": 3, "C*": 3}, "sunlight_absorbed_by_an_opaque_piece_percent": 50, "daylight_through_a_10_nm_film_percent": 26, "width_of_hyperbolic_range_eV": 0.0, "absorption_of_a_small_sphere_in_water_um2_per_um3": {"400 to 700 nm": 14, "700 to 1350 nm": 5.0}, "mean_interband_ε2_from_800_to_2500_nm": 27}, "structure": {"cell": {"a": 8.668, "b": 8.582, "c": 14.79}, "sites": [["La", "8f", 0.25, 0.25, 0.25], ["La", "8g", 0.2464, 0, 0], ["Rh", "8i", 0, 0, 0.1657], ["Ge", "8i", 0, 0, 0.3313], ["Ge", "16m", 0, 0.2484, 0.0845]], "relaxed_in": "r²SCAN", "starting_structure": "a calculated one from the Alexandria database"}, "ground_state": {"method": "r²SCAN", "program": "dft", "energy_above_hull_meV_per_atom": 0, "magnetic_order": "none"}, "notes_on_the_results": {"notes": ["The free electrons' plasma energy is 1.65 eV (1.7 along a, 1.6 along b and 1.6 along c). The mean ε₁ first rises through zero at 0.16 eV, but with an ε₂ of 78 that is too damped to count as a plasmon. The lowest zero that is sharp, or has little loss, is the plasmon at 13.43 eV.", "The mean ε₂ of the transitions between bands is already over 1 at 0.3 eV, the lowest energy that is looked at, so no onset is given. A clear window, in which it stays under 1 just above the plasmon, is looked for only where the plasmon lies under 5 eV.", "At 633 nm, depending on the polarisation, it reflects 44% along a, 51% along b and 52% along c, a contrast of 9 points by the unrounded values.", "The absorption of a small sphere of it in water has no strong, clear peak between 0.5 and 5 eV, but rises to 52 μm² per μm³ by 5 eV. The sphere's plasmon needs ε₁ near −3.5 and a small ε₂.", "From 4.26 eV to 5.70 eV, ε₁ is negative for one polarisation and positive for another, and that is the widest of several such stretches. But to count as hyperbolic it has to be larger in size than ε₂ in both, and no such range is 0.05 eV wide. Within that stretch it comes nearest at 5.40 eV, where ε is 1.9 + 8.1i along a, −2.0 + 8.5i along b and −1.6 + 9.2i along c."]}, "run_times": {"this_property": ["r²SCAN single point with independent-particle optics (12 atoms, 200 k-points, 100-point k-mesh for the optics, 218 bands, k·p interpolation between the k-points): 3.2 min on 4 vCPUs (AMD EPYC)."]}}